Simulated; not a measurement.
{"formula": "PuRh3B2", "space_group": "P6/mmm", "property": "altermagnetism and spin splitting", "method": {"name": "r²SCAN", "program": "dft", "known_error": "Its classing of a given order agreed with a second analysis for all 137 antiferromagnets in our tests, so it is as sure as the calculated order and structure."}, "notes": ["These values belong to the calculated collinear order, which may well not be the real one, and another order would have others.", "The values leave out spin–orbit coupling.", "The remaining notes are on the crystal's structure and ground state.", "A partly filled 5f shell has several states in r²SCAN, and a calculation can end in one that is up to 0.1 eV per atom above the lowest, with another gap and another ranking of the magnetic orders. In our tests, r²SCAN's volumes for metals with moments on plutonium ran from 6% too small to 10% too large.", "The moments on plutonium are the spins alone, without the orbital moment, which opposes the spin and is usually as large or larger. The real moments on plutonium, and their order, may be quite different, and in many such metals they vanish. With five 5f electrons plutonium's real moment is about 1 μB at most, and with six it is zero, so a larger spin here doesn't mean a larger real moment.", "DFT can miss strong correlation in the 5f bands of plutonium, so the real states at the Fermi level may be quite different.", "r²SCAN can give a metal moments that are too large, or that the real one lacks, and can choose the wrong order."], "caution": "The crystal's structure or ground state is in some doubt; see the notes after the results.", "structure": {"cell": {"a": 5.626, "c": 2.889}, "sites": [["Pu", "1a", 0, 0, 0], ["Rh", "3g", 0.5, 0, 0.5], ["B", "2c", "1/3", "2/3", 0]], "relaxed_in": "r²SCAN", "starting_structure": "a calculated one from the Materials Project"}, "values": {"is_altermagnet": false, "largest_spin_moment_within_a_sphere_μB": 4.98}, "ground_state": {"method": "r²SCAN", "program": "dft", "energy_above_hull_meV_per_atom": 0, "magnetic_order": "antiferromagnetic"}, "notes_on_the_results": {"notes": ["In the calculated order, spins are parallel out to 2.89 Å, and opposed in 2/3 of the Pu–Pu pairs at 5.63 Å and in none at 5.78 Å. The real crystal's pattern can be another.", "It isn't an altermagnet, since a translation takes one spin's atoms to the other's, which makes the two spins' bands the same at every k-point. None of the orders that were searched is one.", "The remaining notes are on the crystal's structure and ground state.", "Spin–orbit coupling takes the ground state's density of states at the Fermi level from 0.43 to 0.77 per eV per atom. So large a change may come from a sharp peak, and is then unreliable."]}}